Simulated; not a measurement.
{"step": "Si2H6* → SiH3SiH2* + H*", "covered_by": "Si*, 6 in the cell, or 5.4 a nm²", "face": "Mo(321)", "about": "Part of a network of reactions for the thermal atomic layer deposition of Mo on itself. The slab was cut from the crystal at rev-vdW-DF2's lattice (a = 3.149 Å), and is 8.2 Å thick, with its lowest 45% of atoms held. It has narrow (110) terraces, between close-packed steps. In rev-vdW-DF2's tests of this slab with Cl, CO and an adatom, a finer k-mesh than the energies' moved an energy of adsorption by up to 0.02 eV (0.9%), a wider cell (where the site was the same) by 0.010 eV (0.5%), and more held layers by 0.007 eV (0.4%), where the percentages are of those energies' mean size.", "method": "Plane-wave PAW DFT in our DFT code. rev-vdW-DF2 made the structures and vibrations, from starts that learned potentials proposed, and r²SCAN+rVV10, optB88-vdW and RPBE are single points on those structures. optB88-vdW is close kin to rev-vdW-DF2, so their agreement shows little. RPBE has no dispersion, so it binds large fragments too weakly, to the slab and to each other. A star marks what is adsorbed. Energies are electronic, with no zero-point energy unless they say so. PET-MAD ran with D3 dispersion. The slab is Mo66, with its lowest 30 atoms held, in a cell of 1.11 nm² by 25 Å, with a dipole correction. Its k-mesh is 2×2 shifted for structures and 3×3 for energies, which are extrapolated from a Gaussian smearing of 0.2 eV. Each energy had a search for lower electronic states. rev-vdW-DF2's also tested for a magnet, and the other methods have spin only where it found one. In a bond or a structure the slab's atoms are marked (s) and the layer's (l), and z is from the slab's highest atom under the layer alone. Atoms count as bonded within 1.22 times the sum of their covalent radii plus 0.1 Å, and hollows of different stacking aren't told apart. Wavenumbers are with the slab held still, so by the reduced mass the stretch of a bond to one of its atoms is too low, by up to about half where that atom is much the lighter. The layer is held still too, so the stretch of a heavy atom's bond to one of its light atoms can be several times too low. The layer serves as the surface. Its atoms stay near their places in the lowest arrangement found in which all touch the slab, and none of the slab's moves by over about 1.8 Å. Each energy is taken against that layer alone. Whatever the equation names is added to the whole layer. Whether such a layer would form, or last at a process's temperature, isn't tested here. Each reactant and product is at its lowest found, in a cell of its own with the whole layer.", "the_layer_alone_in_rev-vdW-DF2": {"copies_by_their_bonds": {"Si to 6 Mo": 6}, "contacts_of_bonding_length_between_copies": {"Si–Si": 6}}, "search": "The learned potential PET-MAD began 18 scans and 40 guesses with the bonds half made, and refined the lowest. DFT tried 2 of its lowest paths, and a lower one may exist. Moves between sites are taken to be faster than the step.", "known_errors": ["Against 15 barriers of small molecules on Ru, Rh, Ir and NiAl, derived from measurements (three are those of functionals that match molecular beams, one of them RPBE), the mean absolute error was 0.41 eV (46% of the mean size) in rev-vdW-DF2, 0.50 (55%) in r²SCAN+rVV10, 0.35 (39%) in optB88-vdW and 0.16 (18%) in RPBE. On average rev-vdW-DF2 put the 7 from the gas 0.56 eV (77%) too low, the 5 splittings on the surface 0.29 eV (31%) too low and the 3 recombinations 0.28 eV (22%) too high. In rev-vdW-DF2, 29 differences between them of over 0.2 eV (0.87 on average) were 58% off, and 86% had the right sign. So rev-vdW-DF2 missed our pass mark (0.2 eV and 25%, with differences under 50% off and 85% right in sign). RPBE met it. Trends between faces are barely tested. No measured case had a halogen, a precursor or a large ligand, or was on Mo or a silicide.", "That check is of clean faces. Among spectators only two values were checked, water's binding among O on Ru and CO's barrier to burning among O on Rh (with 0.44 of a layer, against the measured 0.5), and the mean absolute error was 0.18 eV (20% of the mean size) in rev-vdW-DF2, 0.33 (37%) in r²SCAN+rVV10, 0.18 (21%) in optB88-vdW and 0.27 (30%) in RPBE. These are too few for a pass.", "A lower arrangement may exist. A fragment that is no step's reactant has seldom had such a start.", "Of 161 random states and tops on covered faces, a search twice as long from another seed found one lower by over 0.1 eV for 29 (18%), by 1.12 eV at most, and only a higher one for 25. It found one for 1 of the 2 that had none.", "In 14 random cases with no spin in the narrower cells, VASP's r²SCAN+rVV10 gave the saddles' heights over their two ends within 0.008 eV of this program's on average (1.0% of their mean size), and 0.04 eV at worst."], "outcome": "The top is a saddle that was converged on DFT's forces, with a negative curvature along its mode. DFT relaxations from its two sides gave the structures before and after it. Those could stop at 0.05 eV/Å, so either may be a shelf and no true minimum.", "top_above_the_reactants_eV": {"covered": {"rev-vdW-DF2": 0.16, "r²SCAN+rVV10": 0.18, "optB88-vdW": 0.18, "RPBE": 0.18, "range": "0.02 eV, 11% of their mean size (0.02 eV without RPBE)"}}, "top_above_the_free_molecule_eV": {"covered": {"rev-vdW-DF2": -2.82, "r²SCAN+rVV10": -3.12, "optB88-vdW": -2.52, "RPBE": -1.64, "range": "1.48 eV, 59% of their mean size (0.60 eV without RPBE)", "signs": "agree"}}, "top_above_the_products_eV": {"covered": {"rev-vdW-DF2": 0.86, "r²SCAN+rVV10": 0.94, "optB88-vdW": 0.86, "RPBE": 0.86, "range": "0.08 eV, 9% of their mean size (0.08 eV without RPBE)"}}, "rates": {"about": "By transition-state theory, at kT/h over the highest in free energy of the top and the two sides, with no tunnelling, diffusion or count of equivalent paths. Where two fragments meet, a constant is per site, and is to be multiplied by both coverages. The adsorbate's atoms vibrate harmonically on a rigid slab, with imaginary modes and those under 50 cm⁻¹ raised to that, which understates the entropy of what is loosely bound. They leave out the layer's own vibrations and the entropy of its arrangements.", "°C": [200, 300, 400], "forward": {"rev-vdW-DF2_zero_point_change_to_the_top_eV": -0.06, "rev-vdW-DF2_prefactor_over_the_top_at_300_°C_per_s": "9.3e+12", "log10_rate_constant_per_s": {"rev-vdW-DF2": [11.9, 12.1, 12.3], "r²SCAN+rVV10": [11.6, 11.9, 12.1], "optB88-vdW": [11.6, 11.9, 12.1], "RPBE": [11.7, 11.9, 12.1], "range": [0.3, 0.2, 0.2], "range_without_RPBE": [0.3, 0.2, 0.2]}}, "backward": {"rev-vdW-DF2_zero_point_change_to_the_top_eV": -0.01, "rev-vdW-DF2_prefactor_over_the_top_at_300_°C_per_s": "6.1e+12", "log10_rate_constant_per_s": {"rev-vdW-DF2": [3.7, 5.3, 6.4], "r²SCAN+rVV10": [2.9, 4.6, 5.9], "optB88-vdW": [3.7, 5.3, 6.4], "RPBE": [3.7, 5.3, 6.4], "range": [0.8, 0.7, 0.5], "range_without_RPBE": [0.8, 0.7, 0.5]}}, "from_the_gas": {"about": "Of an ideal gas that is trapped at every collision, and then either leaves or takes this step, on 15 sites a nm².", "collisions_per_site_and_s_at_10_Pa": [10000.0, 9300.0, 8600.0], "log10_chance_per_collision": {"rev-vdW-DF2": [0.0, 0.0, 0.0], "r²SCAN+rVV10": [0.0, 0.0, 0.0], "optB88-vdW": [0.0, 0.0, 0.0], "RPBE": [0.0, 0.0, 0.0], "range": [0.0, 0.0, 0.0], "range_without_RPBE": [0.0, 0.0, 0.0]}}}, "in_rev-vdW-DF2": {"apart": {"Si2H6*": "Si to 2 Mo; H to 1 Mo (×3); Si to 3 Mo", "H*": "H to 3 Mo", "SiH3SiH2*": "Si to 3 Mo; H to 1 Mo (×2); Si to 2 Mo"}, "along_the_path": {"before": {"eV_against_the_top_on_the_structures_mesh": -0.14, "parting_Si5–H6_Å": 1.67, "bonded": "Si to 2 Mo; H to 1 Mo (×3); Si to 3 Mo"}, "top": {"eV_against_the_top_on_the_structures_mesh": 0.0, "parting_Si5–H6_Å": 1.84, "bonded": "Si to 2 Mo; H to 1 Mo (×3); Si to 3 Mo"}, "after": {"eV_against_the_top_on_the_structures_mesh": -0.82, "parting_Si5–H6_Å": 3.06, "bonded": "Si to 2 Mo; H to 1 Mo (×2); Si to 3 Mo; H to 3 Mo"}}, "at_the_top": {"bonds_to_the_slab_Å": {"Si1–Mo(s)": [2.56, 2.67], "H4–Mo(s)": [1.88], "Si5–Mo(s)": [2.47, 2.55, 2.58], "H6–Mo(s)": [1.8], "H7–Mo(s)": [1.9]}, "own_bonds_Å": {"Si1–H2": 1.5, "Si1–H3": 1.5, "Si1–H4": 1.65, "Si1–Si5": 2.83, "Si5–H6": 1.84, "Si5–H7": 1.67, "Si5–H8": 1.5}, "bader_charge_e": -0.72, "bader_charges_e": {"Si1": 1.61, "H2": -0.65, "H3": -0.65, "H4": -0.58, "Si5": 1.1, "H6": -0.39, "H7": -0.56, "H8": -0.61}, "work_function_eV": {"the_layer_alone": 4.76, "with_it": 4.74}, "wavenumbers_cm-1": "445i 106 187 202 256 286 331 382 479 540 557 607 646 708 723 918 1244 1334 1371 1377 1552 2095 2099 2120", "structure_Å": "Si1 0.00 0.00 2.19; H2 -0.91 -1.04 2.78; H3 0.56 0.75 3.37; H4 1.28 -0.99 1.88; Si5 -2.40 1.40 1.65; H6 -4.07 1.66 0.92; H7 -2.72 3.01 1.92; H8 -2.83 0.92 3.00; Mo(s) -0.47 1.38 0.10; Mo(s) 1.54 -0.50 0.08; Mo(s) -3.53 0.81 -0.56; Mo(s) -2.45 3.46 0.10"}}, "doubts": ["Some of these results are doubtful; see the notes after them."], "notes_on_the_results": {"doubts": ["On PET-MAD 35 of 40 starts of Si2H6* broke up, so it may split as it lands. Its state is only the lowest that stayed whole.", "SiH3SiH2* is 0.69 eV higher in rev-vdW-DF2 in the lowest pose found with no bond past the usual limit.", "In rev-vdW-DF2 4 of 6 starts of SiH3SiH2* on the clean face didn't stay as they were. The lowest of those became 2 SiH2* + H*, 0.03 eV below the given state, which may be short-lived."]}, "run_times": ["a search for a fragment's layers with the learned potential PET-MAD (92 atoms): 1,812 s on 16 vCPUs (AMD EPYC).", "anneals by molecular dynamics, and relaxations with a learned potential, and not DFT (72 atoms): 118 s on one shared H100.", "relaxations with a learned potential, and not DFT (72 atoms): 1 s on one shared H100.", "rev-vdW-DF2 relaxation of a slab in our DFT code, 3 runs (72 atoms): 40 to 80 s each on 16 vCPUs (AMD EPYC, Intel Xeon).", "rev-vdW-DF2 single point on a slab in our DFT code, with a search for lower electronic states, 3 runs (72 to 80 atoms): 23 to 434 s each on 16 vCPUs (AMD EPYC).", "a search for a fragment's poses with the learned potential PET-MAD (80 atoms): 406 s on 16 vCPUs (Intel Xeon).", "a search for a step's saddles with the learned potential PET-MAD (80 atoms): 449 s on 16 vCPUs (AMD EPYC).", "rev-vdW-DF2 search for a saddle and its ends in our DFT code, with the learned potential PET-MAD choosing the steps (80 atoms): 652 s on 16 vCPUs (Intel Xeon).", "r²SCAN+rVV10 single point on a slab in our DFT code, with a search for lower electronic states, 2 runs (72 to 80 atoms): 175 to 201 s each on 16 vCPUs (AMD EPYC).", "optB88-vdW single point on a slab in our DFT code, with a search for lower electronic states, 2 runs (72 to 80 atoms): 59 to 102 s each on 16 vCPUs (Intel Xeon).", "RPBE single point on a slab in our DFT code, with a search for lower electronic states, 2 runs (72 to 80 atoms): 51 to 57 s each on 16 vCPUs (AMD EPYC).", "rev-vdW-DF2 force constants of an adsorbate by finite differences in our DFT code, 2 runs (80 atoms): 343 to 782 s each on 16 vCPUs (AMD EPYC, Intel Xeon)."]}